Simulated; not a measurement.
{"material": "Ia-3 AgSbF₆(110) on R-3c AlF₃(10-14)", "family": "junctions of semiconductors and insulators", "design": {"substrate": "AlF3", "film": "AgSbF6", "fit": 1}, "method": "One abrupt interface between two stoichiometric slabs in vacuum, at 0 K, with the film strained to the substrate. Indices are on the axes of each space group's standard setting. Each crystal was relaxed beforehand in r²SCAN+rVV10 in VASP. The learned potential PET-MAD ranked its faces and endings, and with D3 chose the arrangement, and but for magnetic metals and some other magnets set the film's thinning and inner displacements and each slab's far face, which DFT holds as they are. r²SCAN+rVV10 in our DFT code (PAW, 480 eV, dipole correction) relaxed up to 6 Å on each side of the interface, and the same atoms of each slab alone, for up to three pairs of endings. The values are those of the pair with the highest work of separation less the cost of its two cuts, which is the potential's less what the bare slabs gain in DFT. Band edges are those of the unstrained bulk crystals in HSE06, plus any spin–orbit shift from r²SCAN in VASP, lined up by the atoms' potentials in each slab's middle, and followed to the interface along any field there.", "check_against_measurements": {"summary": "The valence offsets were compared with published measurements on 103 pairs, whatever face was measured, and the conduction offsets on 40, many of them derived from measured gaps. They were 0.91 and 0.93 eV off (root mean square). Half of the valence offsets were within 0.38 eV, but 19 missed by over 1 eV, and the worst by 3.9 eV. Sorted afterwards, those with a face that is said to be made neutral by a partly filled plane, or with a warning of a field, did no better than predicting no change, and those with a gap of over 6 eV were about 1.2 eV off. The work and the dipole are unchecked. About a fifth of the library was added after this comparison: most of its magnets, ordered alloys and semimetals, every crystal of over 24 atoms, and those with Pr, Nd or a noble gas.", "properties": {"valence offset": {"bar": "missed, with a mean error in a change of 0.92 eV, against a bar of 0.35 and 1.76 for predicting no change", "least_change_taken_as_resolved": "0.95 eV"}, "conduction offset": {"bar": "missed, with a mean error in a change of 0.70 eV, against a bar of 0.35 and 1.42 for predicting no change", "least_change_taken_as_resolved": "0.95 eV"}}}, "known_limit": "Our DFT code often warns that a k-mesh, which is shifted off Γ, lacks the crystal's symmetry. For 107 bulk crystals with that warning, the HSE06 gaps were within 0.1 eV of VASP's. Its effect on the slabs is untested.", "warnings": ["Only those faces of AgSbF₆ that have small cells were tried, so it may have one of lower energy.", "Nothing tests how far the two crystals would react in time, or whether this interface could be grown. Other faces, endings or oxygen contents can give very different values."], "caution": "Some of these results are doubtful; see the notes after them.", "substrate": {"formula": "AlF3", "space_group": "R-3c", "lattice_lengths_A": [4.795, 4.795, 12.48], "face": "(10-14)", "cells_in_the_ending": 1, "outer_planes_before_relaxing": "F₂, Al₂F₂ at 1.0 Å, F₂ at 2.0 Å, F₂ at 2.5 Å", "on_the_relaxed_bare_face": "each element's outermost atom lies at a depth of 0.0 Å for F and 1.5 Å for Al", "hse06_gap_eV": 10.75, "r2scan_rvv10_gap_without_spin_orbit_coupling_eV": 9.22, "spin_orbit_coupling_included": false, "bare_ionisation_energy_eV": 14.04, "bare_electron_affinity_eV": 3.29}, "film": {"formula": "AgSbF6", "space_group": "Ia-3", "lattice_lengths_A": [9.587, 9.587, 9.587], "face": "(110)", "cells_in_the_ending": 1, "outer_planes_before_relaxing": "F, F₂ at 0.5 Å, F₂ at 1.3 Å, Ag₂Sb₂F at 1.7 Å (the cut goes through a plane of F₃, and leaves it partly filled, with F)", "on_the_relaxed_bare_face": "each element's outermost atom lies at a depth of 0.0 Å for F, 1.8 Å for Sb and 2.0 Å for Ag", "note": "The lattice lengths are the unstrained crystal's, and the bare levels the strained film's.", "hse06_gap_eV": 3.34, "r2scan_rvv10_gap_without_spin_orbit_coupling_eV": 2.0, "spin_orbit_coupling_included": true, "bare_ionisation_energy_eV": 9.06, "bare_electron_affinity_eV": 5.72}, "fit": "1 cell of AgSbF₆(110) on 2 of AlF₃(10-14), with [1-11] along [3-2-1-1], in 66.4 Å² and 224 atoms; the film is strained by +2.2% and +0.0% in the plane and −0.9% along its normal", "values": {"valence_offset_eV": 3.41, "conduction_offset_eV": -4.0, "work_of_separation_J_per_m2": 0.66, "shortest_distance_across_A": 1.89, "interface_dipole_eV": -1.57, "alignment": "straddling (type I), with the lower conduction edge in AgSbF₆ and the higher valence edge in AgSbF₆"}, "standard_errors": {"valence_offset_eV": 0.06, "conduction_offset_eV": 0.06, "interface_dipole_eV": 0.05}, "definitions": {"valence_offset_eV": "The film's valence edge less the substrate's.", "conduction_offset_eV": "The film's conduction edge less the substrate's.", "work_of_separation_J_per_m2": "The energy to part the interface into two relaxed slabs, with the film still strained.", "shortest_distance_across_A": "The shortest distance between an atom of the substrate and one of the film.", "interface_dipole_eV": "How far joining raises the film's levels against the substrate's, from where a common vacuum level puts them.", "standard_errors": "Rough allowances for tied endings, a field in a slab, charge in r²SCAN's bands or a semimetal's gap on the k-mesh. They aren't statistical, and leave out the method's own error."}, "search": ["the learned potential PET-MAD, with D3's dispersion, relaxed 64 placings of 3 pairs of endings, and has a work of separation of 0.62 J/m² for this one", "AlF₃ ends, before relaxing and in one cell of its face, in F₂, Al₂F₂ at 1.0 Å, F₂ at 2.0 Å, F₂ at 2.5 Å", "AgSbF₆ ends, before relaxing and in one cell of its face, in F, F₂ at 0.5 Å, F₂ at 1.3 Å, Ag₂Sb₂F at 1.7 Å (the cut goes through a plane of F₃, and leaves it partly filled, with F)"], "other_endings": ["in the same DFT with AlF₃ ending in F, F at 0.5 Å, Al₂F₂ at 1.5 Å, F₂ at 2.5 Å (the cut goes through a plane of F₂, and leaves it partly filled, with F), which ranks 0.02 J/m² behind: valence offset +3.54 eV, conduction offset −3.87 eV, dipole −1.47 eV and work of separation 0.66 J/m², with a bare ionisation energy of 14.06 eV for AlF₃ and F–Al nearest across (its joined cell's furthest atom, of F, moved 1.30 Å; less sure, for a rearranged joined cell and a rearranged bare slab)", "in the same DFT with AlF₃ ending in F₂, Al₂F₂ at 1.5 Å, F₂ at 2.5 Å, F₂ at 3.0 Å, which ranks 0.10 J/m² behind: valence offset +4.18 eV, conduction offset −3.23 eV, dipole −0.81 eV and work of separation 0.56 J/m², with a bare ionisation energy of 14.06 eV for AlF₃ and F–Al nearest across (its joined cell's furthest atom, of F, moved 2.26 Å; less sure, for a rearranged joined cell and a rearranged bare slab)", "another pair of endings ties with the first, in this ranking or in the potential's alone, so its values could have come first"], "bonding": "shortest distance across 1.89 Å (F–Al, the film's atom first); contacts within 1.17 times their covalent radii and 0.7 Å of both atoms' shortest: F–Al 3.0 per nm² at 1.89–1.91 Å, Ag–F 3.0 per nm² at 2.30–2.31 Å", "structure": {"cell_A": [[4.795, 6.925, 0.0], [-4.795, 6.925, 0.0], [0.0, 0.0, 56.0]], "symbols": "F F Al Al F F F F F F Al Al F F F F F F Al Al F F F F F F Al Al F F F F F F Al Al F F F F F F Al Al F F F F F F Al Al F F F F F F Al Al F F F F F F Al Al F F F F F F Al Al F F F F F F Al Al F F F F F F Al Al F F F F F F Al Al F F F F F F Al Al F F F F F F Al Al F F F F F F Al Al F F F F F F F F F F Ag Ag Sb Sb F F F F F F F F F F F F Ag Ag Sb Sb F F F F F F F F F F F F Ag Ag Sb Sb F F F F F F F F F F F F Ag Ag Sb Sb F F F F F F F F F F F F Ag Ag Sb Sb F F F F F F F F F F F F Ag Ag Sb Sb F F F F F F", "substrate_atoms": 128, "positions_from_the_learned_potential_A": [[3.12, 4.71, 7.37], [-3.16, 8.19, 7.39], [-2.44, 7.96, 8.86], [2.44, 4.5, 8.86], [-1.9, 9.68, 8.96], [1.91, 6.22, 8.96], [0.92, 4.08, 9.72], [-0.92, 7.55, 9.72], [-3.39, 8.26, 10.33], [-1.4, 11.72, 10.32], [0.02, 11.26, 11.28], [-0.02, 7.79, 11.29], [0.5, 6.07, 11.31], [-0.5, 9.53, 11.31], [-1.47, 7.37, 12.25], [1.47, 3.91, 12.25], [-0.93, 11.52, 12.8], [-3.86, 8.05, 12.8], [-2.4, 7.64, 13.78], [2.4, 4.18, 13.78], [-1.91, 9.37, 13.78], [1.91, 5.91, 13.78], [0.96, 3.77, 14.78], [-0.96, 7.23, 14.78], [-3.35, 7.9, 15.28], [-1.44, 11.37, 15.28], [0.0, 10.96, 16.27], [0.0, 7.5, 16.27], [0.48, 5.76, 16.27], [-0.48, 9.23, 16.27], [-1.44, 7.09, 17.27], [1.44, 3.63, 17.27], [-0.96, 11.22, 17.77], [-3.84, 7.76, 17.77], [-2.4, 7.35, 18.77], [2.4, 3.89, 18.77], [-1.91, 9.08, 18.77], [1.91, 5.62, 18.77], [0.96, 3.48, 19.76], [-0.96, 6.95, 19.76], [-3.35, 7.62, 20.27], [-1.44, 11.08, 20.27], [0.0, 10.67, 21.26], [0.0, 7.21, 21.26], [0.48, 5.48, 21.26], [-0.48, 8.94, 21.26], [3.35, 6.79, 22.25], [1.46, 3.34, 22.23], [-0.96, 10.94, 22.76], [-3.86, 7.47, 22.8], [-2.4, 7.06, 23.76], [2.39, 3.6, 23.77], [-1.92, 8.78, 23.75], [1.89, 5.34, 23.75], [0.89, 3.21, 24.64], [3.8, 6.57, 24.78], [-3.29, 7.31, 25.34], [-1.46, 10.8, 25.27], [0.02, 10.31, 26.25], [-4.78, 6.91, 26.18], [0.4, 5.19, 26.25], [-0.65, 8.61, 26.09], [4.54, 6.88, 27.85], [1.4, 2.9, 27.09], [-1.68, 4.71, 7.37], [1.64, 8.19, 7.39], [2.35, 7.96, 8.86], [-2.36, 4.5, 8.86], [-1.9, 2.76, 8.96], [-2.89, 6.22, 8.96], [0.92, 11.0, 9.72], [3.87, 7.55, 9.72], [1.4, 8.26, 10.33], [-1.4, 4.8, 10.32], [0.02, 4.33, 11.28], [-0.02, 0.87, 11.29], [0.5, 13.0, 11.31], [-0.5, 2.61, 11.31], [3.32, 7.37, 12.25], [1.47, 10.84, 12.25], [-0.93, 4.59, 12.8], [0.93, 8.05, 12.8], [2.4, 7.64, 13.78], [-2.4, 4.18, 13.78], [2.88, 9.37, 13.78], [-2.88, 5.91, 13.78], [0.96, 10.69, 14.78], [3.84, 7.23, 14.78], [1.44, 7.9, 15.28], [-1.44, 4.44, 15.28], [0.0, 4.03, 16.27], [-0.0, 0.57, 16.27], [0.48, 12.69, 16.27], [-0.48, 2.3, 16.27], [3.35, 7.09, 17.27], [1.44, 10.55, 17.27], [-0.96, 4.3, 17.77], [0.96, 7.76, 17.77], [2.4, 7.35, 18.77], [-2.4, 3.89, 18.77], [2.88, 9.08, 18.77], [-2.88, 5.62, 18.77], [0.96, 10.41, 19.76], [3.84, 6.95, 19.76], [1.44, 7.62, 20.27], [-1.44, 4.15, 20.27], [0.0, 3.75, 21.26], [-0.0, 0.29, 21.26], [0.48, 12.4, 21.26], [-0.48, 2.02, 21.26], [-1.45, 6.8, 22.26], [1.46, 10.27, 22.23], [-0.96, 4.01, 22.77], [0.93, 7.48, 22.79], [2.39, 7.06, 23.75], [-2.41, 3.59, 23.78], [2.89, 8.77, 23.74], [-2.9, 5.34, 23.76], [0.9, 10.1, 24.66], [-0.99, 6.58, 24.78], [1.51, 7.33, 25.32], [-1.47, 3.84, 25.29], [0.03, 3.39, 26.24], [0.04, 6.96, 26.19], [0.47, 12.09, 26.22], [-0.57, 1.67, 26.1], [-0.01, 7.03, 27.86], [1.34, 9.72, 27.12], [-1.5, 6.9, 48.63], [4.03, 7.41, 48.24], [1.54, 6.32, 47.84], [-3.04, 8.55, 47.11], [-3.33, 5.78, 46.97], [-1.2, 11.98, 46.91], [0.54, 10.43, 46.3], [1.02, 3.98, 46.58], [2.99, 6.89, 46.77], [-1.91, 7.04, 46.81], [2.31, 8.65, 46.56], [-0.44, 8.24, 46.54], [-0.75, 5.56, 46.39], [4.39, 7.28, 45.54], [1.95, 6.29, 45.26], [-2.06, 10.15, 45.05], [-2.27, 7.18, 44.94], [-2.57, 4.08, 44.72], [-0.05, 3.14, 44.48], [-0.39, 11.85, 43.86], [-0.05, 9.21, 43.62], [2.74, 8.64, 43.51], [-4.06, 7.15, 43.37], [1.0, 6.96, 43.16], [-1.47, 3.51, 43.27], [-1.48, 10.41, 43.25], [-0.86, 5.29, 43.05], [1.88, 4.68, 42.91], [-2.59, 8.98, 42.67], [1.87, 10.79, 42.08], [-0.39, 2.89, 41.82], [3.88, 6.69, 41.7], [-0.9, 10.65, 41.46], [-0.39, 7.56, 41.34], [-2.91, 6.59, 41.09], [2.22, 8.39, 40.49], [1.86, 5.76, 40.24], [-0.88, 5.16, 40.14], [0.91, 3.49, 39.9], [0.92, 10.41, 39.9], [-1.48, 6.96, 39.9], [3.31, 6.95, 39.9], [-2.07, 8.75, 39.67], [-0.04, 1.22, 39.56], [-0.39, 12.44, 39.3], [-0.04, 7.32, 38.71], [-2.56, 6.35, 38.46], [-2.06, 3.25, 38.35], [2.74, 7.22, 38.09], [2.23, 4.09, 37.99], [-0.04, 10.04, 37.72], [-0.36, 4.91, 37.14], [-0.05, 2.28, 36.89], [-2.08, 8.62, 36.78], [0.92, 6.95, 36.54], [-3.88, 6.95, 36.55], [-1.48, 10.41, 36.55], [-1.48, 3.49, 36.54], [-0.88, 12.2, 36.31], [-2.91, 4.7, 36.19], [2.21, 8.98, 35.95], [1.87, 3.87, 35.37], [-0.39, 9.81, 35.11], [-0.91, 6.69, 34.98], [-0.9, 3.72, 34.74], [-0.39, 0.63, 34.62], [1.88, 6.59, 34.37], [-2.54, 8.42, 33.75], [-2.93, 5.79, 33.51], [-0.86, 12.09, 33.37], [1.01, 10.43, 33.33], [0.71, 3.27, 33.01], [3.32, 6.95, 33.18], [-1.46, 6.96, 33.18], [2.75, 8.75, 32.94], [-0.02, 8.15, 32.82], [-0.38, 5.5, 32.62], [-0.03, 0.44, 32.0], [2.23, 6.43, 31.72], [-2.24, 10.3, 31.47], [-2.05, 7.23, 31.4], [-2.5, 3.97, 31.35], [-0.13, 2.98, 30.47], [-0.66, 12.06, 30.17], [-0.04, 9.53, 30.11], [2.51, 8.91, 29.47], [-3.84, 6.98, 29.81], [0.81, 7.21, 30.01], [-1.66, 3.75, 29.66], [-1.61, 10.5, 29.68], [-0.82, 5.43, 29.83], [1.74, 4.69, 29.2], [-2.39, 8.84, 29.23], [-3.11, 4.69, 28.89], [-0.92, 3.64, 27.84], [-0.95, 10.69, 27.82]], "relaxed_positions_A": [[3.12, 4.71, 7.37], [-3.16, 8.19, 7.39], [-2.44, 7.96, 8.86], [2.44, 4.5, 8.86], [-1.9, 9.68, 8.96], [1.91, 6.22, 8.96], [0.92, 4.08, 9.72], [-0.92, 7.55, 9.72], [-3.39, 8.26, 10.33], [-1.4, 11.72, 10.32], [0.02, 11.26, 11.28], [-0.02, 7.79, 11.29], [0.5, 6.07, 11.31], [-0.5, 9.53, 11.31], [-1.47, 7.37, 12.25], [1.47, 3.91, 12.25], [-0.93, 11.52, 12.8], [-3.86, 8.05, 12.8], [-2.4, 7.64, 13.78], [2.4, 4.18, 13.78], [-1.91, 9.37, 13.78], [1.91, 5.91, 13.78], [0.96, 3.77, 14.78], [-0.96, 7.23, 14.78], [-3.35, 7.9, 15.28], [-1.44, 11.37, 15.28], [0.0, 10.96, 16.27], [0.0, 7.5, 16.27], [0.48, 5.76, 16.27], [-0.48, 9.23, 16.27], [-1.44, 7.09, 17.27], [1.44, 3.63, 17.27], [-0.96, 11.22, 17.77], [-3.84, 7.76, 17.77], [-2.4, 7.35, 18.77], [2.4, 3.89, 18.77], [-1.91, 9.08, 18.77], [1.91, 5.62, 18.77], [0.96, 3.48, 19.76], [-0.96, 6.95, 19.76], [-3.35, 7.62, 20.27], [-1.44, 11.08, 20.27], [0.0, 10.67, 21.26], [0.0, 7.21, 21.26], [0.48, 5.48, 21.26], [-0.48, 8.94, 21.26], [3.34, 6.8, 22.25], [1.46, 3.34, 22.23], [-0.95, 10.94, 22.77], [-3.87, 7.47, 22.79], [-2.4, 7.06, 23.75], [2.4, 3.6, 23.76], [-1.92, 8.78, 23.74], [1.88, 5.34, 23.74], [0.9, 3.2, 24.63], [3.79, 6.58, 24.76], [-3.29, 7.32, 25.34], [-1.46, 10.79, 25.27], [0.03, 10.32, 26.23], [-4.79, 6.92, 26.16], [0.41, 5.2, 26.24], [-0.63, 8.62, 26.08], [4.48, 6.88, 27.81], [1.39, 2.92, 27.1], [-1.68, 4.71, 7.37], [1.64, 8.19, 7.39], [2.35, 7.96, 8.86], [-2.36, 4.5, 8.86], [-1.9, 2.76, 8.96], [-2.89, 6.22, 8.96], [0.92, 11.0, 9.72], [3.87, 7.55, 9.72], [1.4, 8.26, 10.33], [-1.4, 4.8, 10.32], [0.02, 4.33, 11.28], [-0.02, 0.87, 11.29], [0.5, 13.0, 11.31], [-0.5, 2.61, 11.31], [3.32, 7.37, 12.25], [1.47, 10.84, 12.25], [-0.93, 4.59, 12.8], [0.93, 8.05, 12.8], [2.4, 7.64, 13.78], [-2.4, 4.18, 13.78], [2.88, 9.37, 13.78], [-2.88, 5.91, 13.78], [0.96, 10.69, 14.78], [3.84, 7.23, 14.78], [1.44, 7.9, 15.28], [-1.44, 4.44, 15.28], [0.0, 4.03, 16.27], [0.0, 0.57, 16.27], [0.48, 12.69, 16.27], [-0.48, 2.3, 16.27], [3.35, 7.09, 17.27], [1.44, 10.55, 17.27], [-0.96, 4.3, 17.77], [0.96, 7.76, 17.77], [2.4, 7.35, 18.77], [-2.4, 3.89, 18.77], [2.88, 9.08, 18.77], [-2.88, 5.62, 18.77], [0.96, 10.41, 19.76], [3.84, 6.95, 19.76], [1.44, 7.62, 20.27], [-1.44, 4.15, 20.27], [0.0, 3.75, 21.26], [0.0, 0.29, 21.26], [0.48, 12.4, 21.26], [-0.48, 2.02, 21.26], [-1.45, 6.8, 22.25], [1.46, 10.27, 22.23], [-0.95, 4.01, 22.77], [0.92, 7.48, 22.79], [2.38, 7.06, 23.74], [-2.4, 3.6, 23.77], [2.88, 8.78, 23.73], [-2.9, 5.34, 23.76], [0.91, 10.11, 24.66], [-1.0, 6.59, 24.78], [1.5, 7.33, 25.32], [-1.46, 3.86, 25.27], [0.04, 3.4, 26.21], [0.02, 6.96, 26.18], [0.47, 12.1, 26.22], [-0.56, 1.68, 26.07], [-0.12, 6.99, 27.85], [1.33, 9.75, 27.14], [-1.52, 6.88, 48.58], [4.01, 7.39, 48.19], [1.52, 6.3, 47.79], [-3.06, 8.52, 47.06], [-3.34, 5.76, 46.92], [-1.22, 11.96, 46.85], [0.52, 10.41, 46.25], [1.0, 3.96, 46.53], [2.98, 6.87, 46.72], [-1.92, 7.02, 46.76], [2.29, 8.63, 46.51], [-0.46, 8.22, 46.49], [-0.77, 5.54, 46.34], [4.37, 7.26, 45.49], [1.93, 6.27, 45.21], [-2.08, 10.13, 45.0], [-2.28, 7.16, 44.88], [-2.58, 4.05, 44.67], [-0.06, 3.12, 44.43], [-0.41, 11.82, 43.81], [-0.06, 9.19, 43.57], [2.72, 8.61, 43.46], [-4.08, 7.13, 43.32], [0.98, 6.93, 43.11], [-1.49, 3.49, 43.22], [-1.5, 10.39, 43.2], [-0.87, 5.27, 43.0], [1.86, 4.66, 42.86], [-2.6, 8.96, 42.62], [1.86, 10.77, 42.03], [-0.41, 2.87, 41.77], [3.87, 6.67, 41.65], [-0.92, 10.63, 41.41], [-0.41, 7.54, 41.29], [-2.93, 6.57, 41.04], [2.21, 8.37, 40.44], [1.85, 5.74, 40.19], [-0.9, 5.14, 40.09], [0.89, 3.47, 39.85], [0.9, 10.39, 39.85], [-1.49, 6.93, 39.85], [3.3, 6.93, 39.85], [-2.09, 8.73, 39.62], [-0.06, 1.19, 39.51], [-0.4, 12.41, 39.25], [-0.06, 7.29, 38.66], [-2.58, 6.33, 38.41], [-2.08, 3.23, 38.3], [2.73, 7.19, 38.04], [2.21, 4.07, 37.94], [-0.05, 10.02, 37.67], [-0.38, 4.89, 37.09], [-0.07, 2.26, 36.84], [-2.09, 8.6, 36.73], [0.9, 6.93, 36.49], [-3.89, 6.93, 36.5], [-1.5, 10.39, 36.5], [-1.5, 3.47, 36.49], [-0.9, 12.18, 36.26], [-2.92, 4.68, 36.14], [2.19, 8.96, 35.9], [1.86, 3.84, 35.31], [-0.41, 9.79, 35.06], [-0.93, 6.67, 34.93], [-0.92, 3.7, 34.69], [-0.41, 0.61, 34.57], [1.86, 6.57, 34.32], [-2.56, 8.36, 33.68], [-2.94, 5.73, 33.47], [-0.89, 12.09, 33.3], [0.89, 10.39, 33.16], [0.63, 3.17, 32.93], [3.29, 6.95, 33.14], [-1.48, 6.9, 33.13], [2.71, 8.75, 32.92], [-0.04, 8.09, 32.76], [-0.37, 5.46, 32.59], [-0.06, 0.47, 31.97], [2.21, 6.45, 31.67], [-2.25, 10.35, 31.46], [-2.07, 7.16, 31.35], [-2.44, 3.92, 31.34], [-0.11, 2.9, 30.38], [-0.64, 12.1, 30.19], [-0.03, 9.58, 30.16], [2.48, 8.9, 29.44], [-3.89, 7.07, 29.75], [0.73, 7.23, 29.98], [-1.66, 3.73, 29.62], [-1.6, 10.55, 29.68], [-0.76, 5.37, 29.84], [1.77, 4.73, 29.19], [-2.36, 8.88, 29.24], [-3.09, 4.72, 28.91], [-0.94, 3.64, 27.81], [-0.94, 10.71, 27.84]], "largest_force_eV_per_A": 0.113}, "notes_on_the_results": {"warnings": ["AgSbF₆'s bare levels, and so the dipole, are those of its partly filled plane, and may be far from a real surface's. So may the line-up, where the crystals hardly bond.", "The joined cell has rearranged, moving an atom of F in AlF₃ by 1.5 Å, and another search could end elsewhere.", "AgSbF₆ relaxed to a volume 6% under that of the measured structure from which it started."]}, "run_times": ["structure search with the learned potential PET-MAD and D3 (224 atoms): 1,063 s on 16 vCPUs (Intel Xeon).", "r²SCAN+rVV10 potentials and edges of a bulk crystal in our DFT code, 2 runs (8 to 32 atoms): 9 s each on 16 vCPUs (AMD EPYC).", "HSE06 band edges of a bulk crystal in our DFT code (8 atoms): 10 s on 16 vCPUs (Intel Xeon).", "HSE06 band edges of a bulk crystal in our DFT code (32 atoms): 10 s on 60 vCPUs (AMD EPYC).", "r²SCAN+rVV10 relaxation of a slab in our DFT code, 7 runs (96 to 224 atoms): 60 to 1,376 s each on 16 vCPUs (Intel Xeon).", "r²SCAN+rVV10 single point of a slab in our DFT code, 3 runs (224 atoms): 205 to 332 s each on 60 vCPUs (Intel Xeon).", "r²SCAN+rVV10 single point of a slab in our DFT code, 4 runs (96 to 128 atoms): 63 to 197 s each on 16 vCPUs (AMD EPYC, Intel Xeon)."]}